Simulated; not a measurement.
{"formula": "Ca3Fe2Si3O12", "space_group": "Ia-3d", "property": "shifts of the vibrations at Γ with pressure", "method": {"name": "harmonic modes at Γ, from force constants by displacements in r²SCAN+U, in cells with 2% less and more volume, with the shape and atoms relaxed, in the same magnetic order", "program": "The DFT code, with our own scripts for the modes and their slopes", "known_error": "We haven't tested a magnet's slopes against measurement, but in 14 insulators without moments, half of 62 measured slopes, all under 10 cm⁻¹ per GPa, were met within 0.4."}, "notes": ["A Grüneisen parameter is −d ln ν/d ln V, and a slope is that times the frequency over the bulk modulus, both at zero pressure and 0 K.", "In our tests, two codes' Grüneisen parameters differed by up to 0.15 for lines above 170 cm⁻¹, and mostly by up to 0.4 for those from 90 to 150, and none under 90 was compared. For a line near 90 cm⁻¹ that pressure softens fast, they were −5.9 and −4.4.", "Polar modes are taken at their transverse frequencies.", "The magnetic order lowers the symmetry, and so splits some lines. Their means are given.", "The remaining notes are on the crystal's structure and ground state.", "In our tests on oxides, the gap in r²SCAN with a U missed measured ones by 0.5 eV on average, and was about as often too wide as too narrow.", "r²SCAN+U can choose the wrong magnetic order, or give one to a crystal that really has none."], "values": {"highest_mode_slope_cm-1_per_GPa": 4.9, "highest_mode_gruneisen_parameter": 0.76, "least_gruneisen_parameter_of_modes_from_50_cm-1": 0.47, "modes": [{"frequency_cm-1": 128, "symmetry": "T1u", "allowed_in": "infrared", "gruneisen_parameter": 2.7, "slope_cm-1_per_GPa": 2.2, "kinetic_energy_and_motion": "Ca 51%, Fe 33%"}, {"frequency_cm-1": 134, "symmetry": "T2u", "allowed_in": "neither Raman nor infrared", "gruneisen_parameter": 2.0, "slope_cm-1_per_GPa": 1.8, "kinetic_energy_and_motion": "Ca 52%, Fe 32%"}, {"frequency_cm-1": 148, "symmetry": "T1u", "allowed_in": "infrared", "gruneisen_parameter": 1.5, "slope_cm-1_per_GPa": 1.4, "kinetic_energy_and_motion": "O 36%, Fe 35%"}, {"frequency_cm-1": 156, "symmetry": "A2u", "allowed_in": "neither Raman nor infrared", "gruneisen_parameter": 0.9, "slope_cm-1_per_GPa": 0.9, "kinetic_energy_and_motion": "O 52%, Fe 39%"}, {"frequency_cm-1": 158, "symmetry": "T2u", "allowed_in": "neither Raman nor infrared", "gruneisen_parameter": 1.4, "slope_cm-1_per_GPa": 1.4, "kinetic_energy_and_motion": "Fe 48%, Ca 33%"}, {"frequency_cm-1": 167, "symmetry": "T2g", "allowed_in": "Raman", "gruneisen_parameter": 3.3, "slope_cm-1_per_GPa": 3.6, "kinetic_energy_and_motion": "Ca 87%"}, {"frequency_cm-1": 171, "symmetry": "T1g", "allowed_in": "neither Raman nor infrared", "gruneisen_parameter": 1.68, "slope_cm-1_per_GPa": 1.9, "kinetic_energy_and_motion": "Ca 89%"}, {"frequency_cm-1": 172, "symmetry": "Eg", "allowed_in": "Raman", "gruneisen_parameter": 0.84, "slope_cm-1_per_GPa": 0.9, "kinetic_energy_and_motion": "Ca 42%, O 37%, Si 21%; shifts SiO₄ groups"}, {"frequency_cm-1": 178, "symmetry": "A2g", "allowed_in": "neither Raman nor infrared", "gruneisen_parameter": 0.57, "slope_cm-1_per_GPa": 0.7, "kinetic_energy_and_motion": "Ca 44%, O 38%, Si 18%; shifts SiO₄ groups"}, {"frequency_cm-1": 179, "symmetry": "T1g", "allowed_in": "neither Raman nor infrared", "gruneisen_parameter": 2.45, "slope_cm-1_per_GPa": 2.8, "kinetic_energy_and_motion": "Ca 78%, O 17%"}, {"frequency_cm-1": 180, "symmetry": "Eu", "allowed_in": "neither Raman nor infrared", "gruneisen_parameter": 1.33, "slope_cm-1_per_GPa": 1.6, "kinetic_energy_and_motion": "Fe 59%, O 24%"}, {"frequency_cm-1": 184, "symmetry": "T1u", "allowed_in": "infrared", "gruneisen_parameter": 1.04, "slope_cm-1_per_GPa": 1.2, "kinetic_energy_and_motion": "Ca 57%, O 25%"}, {"frequency_cm-1": 195, "symmetry": "T2u", "allowed_in": "neither Raman nor infrared", "gruneisen_parameter": 0.87, "slope_cm-1_per_GPa": 1.1, "kinetic_energy_and_motion": "Fe 53%, Ca 19%"}, {"frequency_cm-1": 207, "symmetry": "T1u", "allowed_in": "infrared", "gruneisen_parameter": 1.94, "slope_cm-1_per_GPa": 2.6, "kinetic_energy_and_motion": "Ca 49%, O 20%, Fe 18%"}, {"frequency_cm-1": 220, "symmetry": "T1g", "allowed_in": "neither Raman nor infrared", "gruneisen_parameter": 2.23, "slope_cm-1_per_GPa": 3.2, "kinetic_energy_and_motion": "O 56%, Si 26%, Ca 18%; shifts SiO₄ groups"}, {"frequency_cm-1": 224, "symmetry": "Eu", "allowed_in": "neither Raman nor infrared", "gruneisen_parameter": 1.28, "slope_cm-1_per_GPa": 1.9, "kinetic_energy_and_motion": "Fe 71%, Ca 19%"}, {"frequency_cm-1": 226, "symmetry": "T2g", "allowed_in": "Raman", "gruneisen_parameter": 2.43, "slope_cm-1_per_GPa": 3.5, "kinetic_energy_and_motion": "O 62%, Si 21%, Ca 17%; shifts SiO₄ groups"}, {"frequency_cm-1": 227, "symmetry": "A1u", "allowed_in": "neither Raman nor infrared", "gruneisen_parameter": 1.09, "slope_cm-1_per_GPa": 1.6, "kinetic_energy_and_motion": "Fe 84%, O 16%"}, {"frequency_cm-1": 233, "symmetry": "T2g", "allowed_in": "Raman", "gruneisen_parameter": 1.81, "slope_cm-1_per_GPa": 2.7, "kinetic_energy_and_motion": "O 51%, Ca 38%"}, {"frequency_cm-1": 240, "symmetry": "T1u", "allowed_in": "infrared", "gruneisen_parameter": 1.22, "slope_cm-1_per_GPa": 1.9, "kinetic_energy_and_motion": "Fe 44%, Ca 26%, O 18%"}, {"frequency_cm-1": 241, "symmetry": "T2u", "allowed_in": "neither Raman nor infrared", "gruneisen_parameter": 0.76, "slope_cm-1_per_GPa": 1.2, "kinetic_energy_and_motion": "Fe 46%, Ca 21%, O 21%"}, {"frequency_cm-1": 256, "symmetry": "T2u", "allowed_in": "neither Raman nor infrared", "gruneisen_parameter": 1.57, "slope_cm-1_per_GPa": 2.6, "kinetic_energy_and_motion": "O 37%, Ca 34%, Fe 20%"}, {"frequency_cm-1": 260, "symmetry": "T2g", "allowed_in": "Raman", "gruneisen_parameter": 1.02, "slope_cm-1_per_GPa": 1.7, "kinetic_energy_and_motion": "Ca 44%, O 37%, Si 19%"}, {"frequency_cm-1": 263, "symmetry": "A2u", "allowed_in": "neither Raman nor infrared", "gruneisen_parameter": 1.45, "slope_cm-1_per_GPa": 2.5, "kinetic_energy_and_motion": "Ca 58%, O 38%"}, {"frequency_cm-1": 271, "symmetry": "T1g", "allowed_in": "neither Raman nor infrared", "gruneisen_parameter": 1.49, "slope_cm-1_per_GPa": 2.6, "kinetic_energy_and_motion": "O 65%, Si 30%; shifts SiO₄ groups"}, {"frequency_cm-1": 273, "symmetry": "T1u", "allowed_in": "infrared", "gruneisen_parameter": 1.71, "slope_cm-1_per_GPa": 3.0, "kinetic_energy_and_motion": "Fe 39%, O 39%"}, {"frequency_cm-1": 273, "symmetry": "T2u", "allowed_in": "neither Raman nor infrared", "gruneisen_parameter": 2.05, "slope_cm-1_per_GPa": 3.6, "kinetic_energy_and_motion": "O 67%, Si 17%"}, {"frequency_cm-1": 281, "symmetry": "Eu", "allowed_in": "neither Raman nor infrared", "gruneisen_parameter": 1.37, "slope_cm-1_per_GPa": 2.5, "kinetic_energy_and_motion": "O 43%, Ca 37%"}, {"frequency_cm-1": 282, "symmetry": "T1g", "allowed_in": "neither Raman nor infrared", "gruneisen_parameter": 1.77, "slope_cm-1_per_GPa": 3.2, "kinetic_energy_and_motion": "O 50%, Ca 46%"}, {"frequency_cm-1": 291, "symmetry": "T1u", "allowed_in": "infrared", "gruneisen_parameter": 1.83, "slope_cm-1_per_GPa": 3.4, "kinetic_energy_and_motion": "Fe 50%, O 40%"}, {"frequency_cm-1": 293, "symmetry": "Eg", "allowed_in": "Raman", "gruneisen_parameter": 1.74, "slope_cm-1_per_GPa": 3.3, "kinetic_energy_and_motion": "O 99%; turns SiO₄ groups"}, {"frequency_cm-1": 303, "symmetry": "T1g", "allowed_in": "neither Raman nor infrared", "gruneisen_parameter": 1.27, "slope_cm-1_per_GPa": 2.5, "kinetic_energy_and_motion": "O 55%, Ca 42%"}, {"frequency_cm-1": 308, "symmetry": "T2g", "allowed_in": "Raman", "gruneisen_parameter": 1.26, "slope_cm-1_per_GPa": 2.5, "kinetic_energy_and_motion": "O 83%"}, {"frequency_cm-1": 312, "symmetry": "T2u", "allowed_in": "neither Raman nor infrared", "gruneisen_parameter": 1.95, "slope_cm-1_per_GPa": 3.9, "kinetic_energy_and_motion": "O 62%"}, {"frequency_cm-1": 313, "symmetry": "Eu", "allowed_in": "neither Raman nor infrared", "gruneisen_parameter": 0.78, "slope_cm-1_per_GPa": 1.6, "kinetic_energy_and_motion": "O 46%, Fe 32%, Ca 19%"}, {"frequency_cm-1": 318, "symmetry": "T1u", "allowed_in": "infrared", "gruneisen_parameter": 1.56, "slope_cm-1_per_GPa": 3.2, "kinetic_energy_and_motion": "O 67%, Fe 26%"}, {"frequency_cm-1": 320, "symmetry": "T2g", "allowed_in": "Raman", "gruneisen_parameter": 1.11, "slope_cm-1_per_GPa": 2.3, "kinetic_energy_and_motion": "O 56%, Si 41%; shifts SiO₄ groups"}, {"frequency_cm-1": 324, "symmetry": "A1u", "allowed_in": "neither Raman nor infrared", "gruneisen_parameter": 0.97, "slope_cm-1_per_GPa": 2.0, "kinetic_energy_and_motion": "O 57%, Si 41%; shifts SiO₄ groups"}, {"frequency_cm-1": 340, "symmetry": "T2u", "allowed_in": "neither Raman nor infrared", "gruneisen_parameter": 1.5, "slope_cm-1_per_GPa": 3.3, "kinetic_energy_and_motion": "O 65%, Fe 21%; turns SiO₄ groups"}, {"frequency_cm-1": 341, "symmetry": "A2u", "allowed_in": "neither Raman nor infrared", "gruneisen_parameter": 1.47, "slope_cm-1_per_GPa": 3.2, "kinetic_energy_and_motion": "Fe 55%, Ca 26%, O 19%"}, {"frequency_cm-1": 341, "symmetry": "T1u", "allowed_in": "infrared", "gruneisen_parameter": 0.92, "slope_cm-1_per_GPa": 2.0, "kinetic_energy_and_motion": "O 87%; turns SiO₄ groups"}, {"frequency_cm-1": 343, "symmetry": "A2g", "allowed_in": "neither Raman nor infrared", "gruneisen_parameter": 1.79, "slope_cm-1_per_GPa": 4.0, "kinetic_energy_and_motion": "Ca 50%, O 45%"}, {"frequency_cm-1": 345, "symmetry": "T1g", "allowed_in": "neither Raman nor infrared", "gruneisen_parameter": 1.01, "slope_cm-1_per_GPa": 2.3, "kinetic_energy_and_motion": "O 90%; turns SiO₄ groups"}, {"frequency_cm-1": 347, "symmetry": "Eg", "allowed_in": "Raman", "gruneisen_parameter": 1.51, "slope_cm-1_per_GPa": 3.4, "kinetic_energy_and_motion": "O 60%, Ca 35%"}, {"frequency_cm-1": 357, "symmetry": "T2g", "allowed_in": "Raman", "gruneisen_parameter": 1.44, "slope_cm-1_per_GPa": 3.3, "kinetic_energy_and_motion": "O 94%; turns SiO₄ groups"}, {"frequency_cm-1": 357, "symmetry": "T1g", "allowed_in": "neither Raman nor infrared", "gruneisen_parameter": 1.01, "slope_cm-1_per_GPa": 2.3, "kinetic_energy_and_motion": "O 87%; turns SiO₄ groups"}, {"frequency_cm-1": 362, "symmetry": "T2u", "allowed_in": "neither Raman nor infrared", "gruneisen_parameter": 1.54, "slope_cm-1_per_GPa": 3.6, "kinetic_energy_and_motion": "O 61%, Fe 34%; stretches Fe–O"}, {"frequency_cm-1": 365, "symmetry": "Eu", "allowed_in": "neither Raman nor infrared", "gruneisen_parameter": 1.27, "slope_cm-1_per_GPa": 3.0, "kinetic_energy_and_motion": "O 81%; bends SiO₄ groups"}, {"frequency_cm-1": 366, "symmetry": "T1u", "allowed_in": "infrared", "gruneisen_parameter": 1.59, "slope_cm-1_per_GPa": 3.8, "kinetic_energy_and_motion": "Ca 45%, O 40%"}, {"frequency_cm-1": 368, "symmetry": "A1g", "allowed_in": "Raman", "gruneisen_parameter": 1.67, "slope_cm-1_per_GPa": 4.0, "kinetic_energy_and_motion": "O 100%; turns SiO₄ groups"}, {"frequency_cm-1": 372, "symmetry": "T2u", "allowed_in": "neither Raman nor infrared", "gruneisen_parameter": 1.31, "slope_cm-1_per_GPa": 3.2, "kinetic_energy_and_motion": "O 80%; turns SiO₄ groups"}, {"frequency_cm-1": 376, "symmetry": "Eg", "allowed_in": "Raman", "gruneisen_parameter": 1.23, "slope_cm-1_per_GPa": 3.0, "kinetic_energy_and_motion": "O 78%, Ca 20%"}, {"frequency_cm-1": 401, "symmetry": "Eu", "allowed_in": "neither Raman nor infrared", "gruneisen_parameter": 1.43, "slope_cm-1_per_GPa": 3.7, "kinetic_energy_and_motion": "O 79%, Fe 17%; stretches Fe–O"}, {"frequency_cm-1": 418, "symmetry": "A2g", "allowed_in": "neither Raman nor infrared", "gruneisen_parameter": 1.0, "slope_cm-1_per_GPa": 2.7, "kinetic_energy_and_motion": "O 89%; bends SiO₄ groups"}, {"frequency_cm-1": 419, "symmetry": "A1u", "allowed_in": "neither Raman nor infrared", "gruneisen_parameter": 1.39, "slope_cm-1_per_GPa": 3.7, "kinetic_energy_and_motion": "O 91%; bends SiO₄ groups"}, {"frequency_cm-1": 420, "symmetry": "A2u", "allowed_in": "neither Raman nor infrared", "gruneisen_parameter": 0.71, "slope_cm-1_per_GPa": 1.9, "kinetic_energy_and_motion": "O 92%; bends SiO₄ groups"}, {"frequency_cm-1": 425, "symmetry": "T1u", "allowed_in": "infrared", "gruneisen_parameter": 1.09, "slope_cm-1_per_GPa": 3.0, "kinetic_energy_and_motion": "O 97%; bends SiO₄ groups"}, {"frequency_cm-1": 444, "symmetry": "T1g", "allowed_in": "neither Raman nor infrared", "gruneisen_parameter": 0.79, "slope_cm-1_per_GPa": 2.3, "kinetic_energy_and_motion": "O 89%; bends SiO₄ groups"}, {"frequency_cm-1": 447, "symmetry": "T2g", "allowed_in": "Raman", "gruneisen_parameter": 1.14, "slope_cm-1_per_GPa": 3.3, "kinetic_energy_and_motion": "O 93%; bends SiO₄ groups"}, {"frequency_cm-1": 474, "symmetry": "T1u", "allowed_in": "infrared", "gruneisen_parameter": 0.67, "slope_cm-1_per_GPa": 2.0, "kinetic_energy_and_motion": "O 70%, Si 25%; bends SiO₄ groups"}, {"frequency_cm-1": 476, "symmetry": "T2u", "allowed_in": "neither Raman nor infrared", "gruneisen_parameter": 0.73, "slope_cm-1_per_GPa": 2.2, "kinetic_energy_and_motion": "O 95%; bends SiO₄ groups"}, {"frequency_cm-1": 477, "symmetry": "T1g", "allowed_in": "neither Raman nor infrared", "gruneisen_parameter": 0.6, "slope_cm-1_per_GPa": 1.8, "kinetic_energy_and_motion": "O 73%, Si 27%; bends SiO₄ groups"}, {"frequency_cm-1": 489, "symmetry": "Eg", "allowed_in": "Raman", "gruneisen_parameter": 0.79, "slope_cm-1_per_GPa": 2.5, "kinetic_energy_and_motion": "O 99%; bends SiO₄ groups"}, {"frequency_cm-1": 490, "symmetry": "T2g", "allowed_in": "Raman", "gruneisen_parameter": 0.5, "slope_cm-1_per_GPa": 1.6, "kinetic_energy_and_motion": "O 75%, Si 25%; bends SiO₄ groups"}, {"frequency_cm-1": 494, "symmetry": "Eu", "allowed_in": "neither Raman nor infrared", "gruneisen_parameter": 0.94, "slope_cm-1_per_GPa": 3.0, "kinetic_energy_and_motion": "O 93%; bends SiO₄ groups"}, {"frequency_cm-1": 502, "symmetry": "T1u", "allowed_in": "infrared", "gruneisen_parameter": 0.69, "slope_cm-1_per_GPa": 2.2, "kinetic_energy_and_motion": "O 69%, Si 22%; bends SiO₄ groups"}, {"frequency_cm-1": 513, "symmetry": "A1g", "allowed_in": "Raman", "gruneisen_parameter": 0.81, "slope_cm-1_per_GPa": 2.7, "kinetic_energy_and_motion": "O 100%; bends SiO₄ groups"}, {"frequency_cm-1": 536, "symmetry": "T1g", "allowed_in": "neither Raman nor infrared", "gruneisen_parameter": 0.77, "slope_cm-1_per_GPa": 2.6, "kinetic_energy_and_motion": "O 87%; bends SiO₄ groups"}, {"frequency_cm-1": 543, "symmetry": "T2u", "allowed_in": "neither Raman nor infrared", "gruneisen_parameter": 0.72, "slope_cm-1_per_GPa": 2.5, "kinetic_energy_and_motion": "O 80%; bends SiO₄ groups"}, {"frequency_cm-1": 546, "symmetry": "T2g", "allowed_in": "Raman", "gruneisen_parameter": 0.71, "slope_cm-1_per_GPa": 2.5, "kinetic_energy_and_motion": "O 90%; bends SiO₄ groups"}, {"frequency_cm-1": 547, "symmetry": "A2g", "allowed_in": "neither Raman nor infrared", "gruneisen_parameter": 0.48, "slope_cm-1_per_GPa": 1.7, "kinetic_energy_and_motion": "O 66%, Si 33%; bends SiO₄ groups"}, {"frequency_cm-1": 557, "symmetry": "T2u", "allowed_in": "neither Raman nor infrared", "gruneisen_parameter": 0.7, "slope_cm-1_per_GPa": 2.5, "kinetic_energy_and_motion": "O 83%; bends SiO₄ groups"}, {"frequency_cm-1": 568, "symmetry": "Eg", "allowed_in": "Raman", "gruneisen_parameter": 0.47, "slope_cm-1_per_GPa": 1.7, "kinetic_energy_and_motion": "O 75%, Si 23%; bends SiO₄ groups"}, {"frequency_cm-1": 582, "symmetry": "T1u", "allowed_in": "infrared", "gruneisen_parameter": 0.59, "slope_cm-1_per_GPa": 2.2, "kinetic_energy_and_motion": "O 74%, Si 21%; bends SiO₄ groups"}, {"frequency_cm-1": 587, "symmetry": "Eu", "allowed_in": "neither Raman nor infrared", "gruneisen_parameter": 0.57, "slope_cm-1_per_GPa": 2.1, "kinetic_energy_and_motion": "O 74%, Si 20%; bends SiO₄ groups"}, {"frequency_cm-1": 599, "symmetry": "T2g", "allowed_in": "Raman", "gruneisen_parameter": 0.6, "slope_cm-1_per_GPa": 2.3, "kinetic_energy_and_motion": "O 80%, Si 19%; bends SiO₄ groups"}, {"frequency_cm-1": 616, "symmetry": "A1u", "allowed_in": "neither Raman nor infrared", "gruneisen_parameter": 0.71, "slope_cm-1_per_GPa": 2.8, "kinetic_energy_and_motion": "O 82%; bends SiO₄ groups"}, {"frequency_cm-1": 811, "symmetry": "T1g", "allowed_in": "neither Raman nor infrared", "gruneisen_parameter": 1.04, "slope_cm-1_per_GPa": 5.4, "kinetic_energy_and_motion": "O 61%, Si 39%; stretches Si–O antisymmetrically"}, {"frequency_cm-1": 812, "symmetry": "T1u", "allowed_in": "infrared", "gruneisen_parameter": 1.01, "slope_cm-1_per_GPa": 5.3, "kinetic_energy_and_motion": "O 56%, Si 44%; stretches Si–O antisymmetrically"}, {"frequency_cm-1": 815, "symmetry": "T2u", "allowed_in": "neither Raman nor infrared", "gruneisen_parameter": 0.94, "slope_cm-1_per_GPa": 4.9, "kinetic_energy_and_motion": "O 71%, Si 29%; stretches Si–O"}, {"frequency_cm-1": 823, "symmetry": "T2g", "allowed_in": "Raman", "gruneisen_parameter": 1.04, "slope_cm-1_per_GPa": 5.5, "kinetic_energy_and_motion": "O 56%, Si 44%; stretches Si–O antisymmetrically"}, {"frequency_cm-1": 823, "symmetry": "Eg", "allowed_in": "Raman", "gruneisen_parameter": 0.79, "slope_cm-1_per_GPa": 4.2, "kinetic_energy_and_motion": "O 100%; stretches Si–O symmetrically"}, {"frequency_cm-1": 829, "symmetry": "T1u", "allowed_in": "infrared", "gruneisen_parameter": 1.0, "slope_cm-1_per_GPa": 5.4, "kinetic_energy_and_motion": "O 58%, Si 41%; stretches Si–O antisymmetrically"}, {"frequency_cm-1": 836, "symmetry": "A2u", "allowed_in": "neither Raman nor infrared", "gruneisen_parameter": 0.82, "slope_cm-1_per_GPa": 4.4, "kinetic_energy_and_motion": "O 99%; stretches Si–O symmetrically"}, {"frequency_cm-1": 837, "symmetry": "T1g", "allowed_in": "neither Raman nor infrared", "gruneisen_parameter": 0.8, "slope_cm-1_per_GPa": 4.3, "kinetic_energy_and_motion": "O 95%; stretches Si–O symmetrically"}, {"frequency_cm-1": 844, "symmetry": "T2u", "allowed_in": "neither Raman nor infrared", "gruneisen_parameter": 0.92, "slope_cm-1_per_GPa": 5.0, "kinetic_energy_and_motion": "O 66%, Si 32%; stretches Si–O"}, {"frequency_cm-1": 844, "symmetry": "Eu", "allowed_in": "neither Raman nor infrared", "gruneisen_parameter": 0.79, "slope_cm-1_per_GPa": 4.3, "kinetic_energy_and_motion": "O 97%; stretches Si–O symmetrically"}, {"frequency_cm-1": 849, "symmetry": "T2g", "allowed_in": "Raman", "gruneisen_parameter": 0.97, "slope_cm-1_per_GPa": 5.3, "kinetic_energy_and_motion": "O 56%, Si 44%; stretches Si–O antisymmetrically"}, {"frequency_cm-1": 860, "symmetry": "T2u", "allowed_in": "neither Raman nor infrared", "gruneisen_parameter": 0.9, "slope_cm-1_per_GPa": 5.0, "kinetic_energy_and_motion": "O 72%, Si 27%; stretches Si–O"}, {"frequency_cm-1": 862, "symmetry": "A1g", "allowed_in": "Raman", "gruneisen_parameter": 0.79, "slope_cm-1_per_GPa": 4.4, "kinetic_energy_and_motion": "O 100%; stretches Si–O symmetrically"}, {"frequency_cm-1": 869, "symmetry": "Eu", "allowed_in": "neither Raman nor infrared", "gruneisen_parameter": 0.92, "slope_cm-1_per_GPa": 5.2, "kinetic_energy_and_motion": "O 52%, Si 47%; stretches Si–O antisymmetrically"}, {"frequency_cm-1": 880, "symmetry": "Eg", "allowed_in": "Raman", "gruneisen_parameter": 0.94, "slope_cm-1_per_GPa": 5.3, "kinetic_energy_and_motion": "O 52%, Si 47%; stretches Si–O antisymmetrically"}, {"frequency_cm-1": 882, "symmetry": "T1u", "allowed_in": "infrared", "gruneisen_parameter": 0.92, "slope_cm-1_per_GPa": 5.2, "kinetic_energy_and_motion": "O 55%, Si 45%; stretches Si–O antisymmetrically"}, {"frequency_cm-1": 914, "symmetry": "T1g", "allowed_in": "neither Raman nor infrared", "gruneisen_parameter": 0.84, "slope_cm-1_per_GPa": 4.9, "kinetic_energy_and_motion": "O 64%, Si 35%; stretches Si–O antisymmetrically"}, {"frequency_cm-1": 936, "symmetry": "A1u", "allowed_in": "neither Raman nor infrared", "gruneisen_parameter": 0.87, "slope_cm-1_per_GPa": 5.2, "kinetic_energy_and_motion": "O 54%, Si 45%; stretches Si–O antisymmetrically"}, {"frequency_cm-1": 969, "symmetry": "A2g", "allowed_in": "neither Raman nor infrared", "gruneisen_parameter": 0.79, "slope_cm-1_per_GPa": 5.0, "kinetic_energy_and_motion": "O 61%, Si 39%; stretches Si–O antisymmetrically"}, {"frequency_cm-1": 992, "symmetry": "T2g", "allowed_in": "Raman", "gruneisen_parameter": 0.76, "slope_cm-1_per_GPa": 4.9, "kinetic_energy_and_motion": "O 59%, Si 41%; stretches Si–O antisymmetrically"}], "bulk_modulus_GPa": 155}, "measured": ["Measured: bulk modulus 159 GPa (andradite (garnet), single crystal, single-crystal X-ray diffraction).", "Measured: bulk modulus 159 GPa (garnet, 300 K, natural sample, K' fixed at 4, high-pressure compression).", "Measured: bulk modulus 157 GPa (andradite, garnet, single crystal, 298 K, adiabatic, 96 mol% andradite)."], "structure": {"cell": {"a": 12.071}, "sites": [["Ca", "24c", 0.125, 0, 0.25], ["Fe", "16a", 0, 0, 0], ["Si", "24d", 0.375, 0, 0.25], ["O", "96h", 0.0395, 0.049, 0.6558]], "relaxed_in": "r²SCAN+U (U = 2.5 eV on Fe)", "starting_structure": "a measured one from the Crystallography Open Database"}, "ground_state": {"method": "r²SCAN+U", "program": "dft", "energy_above_hull_meV_per_atom": 0, "magnetic_order": "antiferromagnetic"}, "notes_on_the_results": {"notes": ["A separate calculation of its harmonic spectrum, by frozen waves, found no imaginary mode at its own wavevectors."]}, "run_times": {"this_property": ["r²SCAN+U relaxation in a fixed cell, 3 runs (160 atoms, 3×3×3 k-mesh, spin-polarised): from 2.5 min (4 steps) to 5.5 min (5 steps) on 16 vCPUs (AMD EPYC), summing to 12 min.", "r²SCAN+U finite-difference Γ-point phonons with their ground state, 3 runs (160 atoms, 3×3×3 k-mesh, spin-polarised): 66 min to 2.6 h each on 32 vCPUs (Intel Xeon), summing to 5.2 h.", "Together these used 170 vCPU-hours."]}}